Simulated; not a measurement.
{"formula": "Fe2AlGe", "space_group": "Fm-3m", "property": "electron–phonon coupling and superconductivity", "method": {"name": "An attempt at harmonic phonons and their coupling to the electrons by linear response in r²SCAN, without spin–orbit coupling, and then at the isotropic Eliashberg equations, with an assumed μ* of 0.13, the conventional value (arXiv:cond-mat/9604124), which we take at the phonons' root mean square energy", "program": "dft", "known_error": "In our tests on 39 superconductors it gave 0.3 to 5.5 times the measured transition temperature, and typically 1.3 times, on 20 its λ was typically 1.5 times the value inferred from experiment, and a few metals that hardly superconduct, or don't, got transitions of up to 12 K."}, "notes": ["The remaining notes are on the crystal's structure and ground state.", "r²SCAN puts the magnetic metals Cr, Fe and Co too low in energy beside many of their compounds, so one that has been made can seem unstable, most of all where that element is among its competing phases.", "r²SCAN can give a metal moments that are too large, or that the real one lacks, and can choose the wrong order."], "caution": "Some of these results are doubtful; see the notes after them.", "values": {"electron_phonon_coupling_lambda": null, "superconducting_temperature_K": null}, "structure": {"cell": {"a": 5.722}, "sites": [["Fe", "8c", 0.25, 0.25, 0.25], ["Al", "4a", 0, 0, 0], ["Ge", "4b", 0.5, 0.5, 0.5]], "relaxed_in": "r²SCAN", "starting_structure": "a calculated one from the Materials Project"}, "ground_state": {"method": "r²SCAN", "program": "dft", "energy_above_hull_meV_per_atom": 198, "magnetic_order": "antiferromagnetic"}, "notes_on_the_results": {"notes": ["No value is given. The ground state has moments, which a run in PBEsol didn't keep, and this calculation is of the crystal without them.", "The run's numbers follow all the same. They may be far off.", "The DFT code relaxed the crystal again in r²SCAN, where its volume is 3.2% smaller. Linear response gave its harmonic phonons and their coupling to the electrons, on a mesh that stands for a supercell 12 Å wide. The electrons' smearing of 0.4 eV, with which the phonons were calculated, can hide a weak charge-density wave. For the sums over the Fermi surface, the phonons and their coupling were interpolated onto a much denser mesh.", "Coupling: λ = 0.24, with 0.96 states per eV per atom at r²SCAN's Fermi level. The density of states is averaged over much less than 0.1 eV, and a mean over that range differs from it. The phonons that couple have a logarithmic mean of 24.2 meV and a root mean square of 26.9 meV, so λ⟨ω²⟩ = 171 meV². That product goes inversely as the mass of the atoms that move, so it weighs light atoms most, and compares the strength of scattering only between crystals of like masses. The highest phonon is 47.1 meV.", "Phonons under 24.2 meV give half of λ. By wavevector, the 35% of the zone that couples most strongly gives half. The three lowest of the 12 branches give 41%. By the atoms that move, Fe gives 0.12, Al gives 0.03 and Ge gives 0.08.", "Transition: the isotropic Eliashberg equations give none down to 0.1 K with an assumed repulsion of μ* = 0.13, or even 0.10.", "The coupling makes the electrons 1 + λ = 1.24 times as heavy, and with that their heat capacity over the temperature is γ = 11.19 mJ/(mol K²) per formula unit. The bands alone give a plasma energy of E = 4.9 eV and a Fermi speed of v = 0.33 × 10⁶ m/s, in the mean over directions. With no isotropic transition, no gap, penetration depth or coherence length is given.", "With an eighth of the points on the mesh for the Fermi surface, λ comes out within 1%. The density of states on the mesh for the Fermi surface is 6% below the converged one, so λ is probably about as much too low. The figure that is given for the states at the Fermi level is the converged one, and not the mesh's. The phonons' own mesh wasn't refined. The phonons were calculated directly at none of the wavevectors that would double the primitive cell, so an instability there could be missed."]}, "run_times": {"this_property": ["r²SCAN single point (4 atoms, 6×6×6 k-mesh): 3 s on 4 vCPUs (AMD EPYC).", "r²SCAN relaxation, 2 runs (4 atoms): 4 s (9×9×9 k-mesh, 6 steps) and 6 s (17×17×17 k-mesh, 3 steps) on 4 vCPUs (AMD EPYC).", "r²SCAN DFPT electron–phonon coupling with its ground state, Boltzmann resistivity and Eliashberg equations (4 atoms, 9×9×9 k-mesh, 3×3×3 q-mesh, 24×24×24 fine k- and q-mesh): 9.5 min on 16 vCPUs (Intel Xeon).", "Together these used 2.5 vCPU-hours."]}}